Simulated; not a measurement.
{"formula": "Mg3CdTe4", "space_group": "P-43m", "property": "a dopant's or impurity's charge states, levels and formation energy", "of": {"defect": "Cl on Te's site"}, "series": ["Guests on Te's site in Mg3CdTe4 (P-43m)", "Cl on Te's site in different crystals"], "results": {"r²SCAN+rVV10": {"method": {"name": "r²SCAN+rVV10 supercell at one k-point, searched from several starting structures in PBEsol, corrected for its size, and set against HSE06's band edges, with the energies of the states that are stable or nearly so from a larger supercell of 96 atoms", "program": "VASP 6.6.1 for the supercells and the alignment of the band edges, and our DFT code for the host's permittivities, gap in HSE06 and competing phases, with our own scripts for the search, the relaxations and the size correction", "known_error": "As it's run here, 16 levels of single donors were 0.12 eV from measured ones on average, or 39% of their mean depth. It gave no value for 4 more, which may be the harder ones. The tests of the method as it's run here weren't blind: the calculation, and our rules for which values count, were refined after results on those cases had been seen, though nothing was fitted to them. With earlier builds and no larger supercell, a blind test missed our pass mark on 20 donors, whose depths were 0.15 eV from measured ones on average (75% of the mean depth). Formation energies were checked only for 8 interstitial 3d metals in Si, and were 0.43 eV (16%) from measured ones on average, and mostly too low.", "formation_energies": "They are VASP's, all lowered by 0.04 eV, which is our DFT code's difference from it on single points at a charge of +1, each with its own elements. That is because VASP's PAW files here are lighter."}, "values": {"host_band_gap_in_HSE06_eV": 2.75, "stable_charges": null, "transition_levels": [{"charges": "+1/0", "above_valence_band_eV": null, "below_conduction_band_eV": null}, {"charges": "0/-1", "above_valence_band_eV": null, "below_conduction_band_eV": null}], "formation_energy_with_fermi_level_at_valence_band_top_eV": {"+1": -0.46, "0": null, "-1": 4.16}, "formation_energy_with_fermi_level_in_mid_gap_eV": null, "growth_for_these_energies": {"favours_the_defect": "most", "chemical_potentials_from_elements_at_0_K_eV": {"Cl": -2.83, "Te": -1.03}, "in_equilibrium_with": ["elemental Cd", "solid CdTe from the Materials Project", "solid MgTe from the Materials Project", "solid MgCl₂ from the Materials Project"]}, "unpaired_electrons": {"+1": 0, "0": 1, "-1": 0}}, "bader_charges": {"method": "Bader's partition of r²SCAN+rVV10's density in our DFT code, on VASP's structures and spins, in units of e. They are usually much smaller than formal charges.", "by_the_cell's_charge": {"+1": {"guest": -0.94, "atom_that_it_replaces": -1.36, "nearest_neighbours": [{"element": "Mg", "count": 3, "mean_charge": 1.63, "in_the_perfect_crystal": 1.6}]}, "−1": {"guest": -0.97, "atom_that_it_replaces": -1.36, "nearest_neighbours": [{"element": "Mg", "count": 3, "mean_charge": 1.6, "in_the_perfect_crystal": 1.6}]}}}, "second_code": {"method": "Our DFT code repeated the stable states in r²SCAN+rVV10 as single points on VASP's structures and spins, with its own PAW files and its own energies of the elements. It then searched each for a lower electronic state, with the spin free and the atoms held. The structures, the band edges, any change in a larger supercell and any hydrogen-like estimate are taken from the first calculation, so those aren't checked. For a localised carrier only the closed shell at its structure was repeated, since its energy is taken from that.", "search_by_charge": {"+1": "It found no state more than 0.05 eV lower.", "−1": "It found no state more than 0.05 eV lower."}}}, "HSE06": {"method": {"name": "HSE06 supercell at one k-point, with the atoms relaxed from where r²SCAN+rVV10 left them after a search in PBEsol, and corrected for its size, with r²SCAN+rVV10's changes of energy in a larger supercell of 96 atoms", "program": "Our DFT code, after the semilocal runs in VASP 6.6.1, with our own scripts for the search, the relaxations and the size correction", "known_error": "As it's run here, 19 levels of single donors were 0.10 eV from measured ones on average, or 32% of their mean depth. It gave no value for 1 more, which may be the harder ones. The tests of the method as it's run here weren't blind: the calculation, and our rules for which values count, were refined after results on those cases had been seen, though nothing was fitted to them. With an earlier build of VASP, no larger supercell and the atoms held, a blind test missed our pass mark on 20 donors, whose depths were 0.13 eV from measured ones on average (59% of the mean depth)."}, "values": {"host_band_gap_eV": 2.75, "stable_charges": [1, -1], "transition_levels": [{"charges": "+1/-1", "above_valence_band_eV": 2.35, "below_conduction_band_eV": 0.4}]}}, "DD-RSH-CAM": {"method": {"name": "DD-RSH-CAM supercell at one k-point, with the atoms relaxed from where r²SCAN+rVV10 left them after a search in PBEsol, and corrected for its size, with r²SCAN+rVV10's changes of energy in a larger supercell of 96 atoms", "program": "Our DFT code, after the semilocal runs in VASP 6.6.1, with our own scripts for the search, the relaxations and the size correction", "known_error": "As it's run here, 20 levels of single donors were 0.15 eV from measured ones on average, or 50% of their mean depth, and mostly too deep. The tests of the method as it's run here weren't blind: the calculation, and our rules for which values count, were refined after results on those cases had been seen, though nothing was fitted to them. With an earlier build of VASP, no larger supercell and the atoms held, a blind test missed our pass mark on 17 donors, whose depths were 0.19 eV from measured ones on average (79% of the mean depth)."}, "values": {"host_band_gap_eV": 3.36, "stable_charges": [1, -1], "transition_levels": [{"charges": "+1/-1", "above_valence_band_eV": 2.7, "below_conduction_band_eV": 0.66}]}}}, "agreement": "The functionals HSE06 and DD-RSH-CAM agree that this defect can turn positive (a donor level) or negative (an acceptor level), and that it is stable at a charge of +1 and −1. A level counts here however deep it is, and needn't dope the crystal. The defect has no settled list of charges in r²SCAN+rVV10. The one level that can be compared is (+1/−1): HSE06 and DD-RSH-CAM put it 85% and 80% of the way up their gaps, and differ by 5% of the gap. Levels that aren't settled in r²SCAN+rVV10 are left out of this comparison, and may differ more. These results aren't independent: the hybrids start from r²SCAN+rVV10's structures and spins, or from each other's, and try no other charge, and r²SCAN+rVV10 takes HSE06's band edges.", "formation_energy_from_the_elements_in_mid_gap": {"about": "The guest comes from its element at 0 K, and any atom that it replaces returns to its own, so no compound limits their chemical potentials. The Fermi level is in the middle of HSE06's gap, and each method has its own lowest charge there. The elements have r²SCAN's structures and magnetic orders in each method, but for weak moments and moves worth under 0.05 eV, and any change that r²SCAN found in a larger supercell is added in each. Unless it's noted otherwise, the r²SCAN and rev-vdW-DF2 values are VASP's, shifted by our DFT code's difference from it on single points in r²SCAN. The HSE06 value comes from the same code and supercells as its levels, with no dispersion forces. The rev-vdW-DF2 value comes from single points in VASP on r²SCAN's structures and spins, at each charge within 0.5 eV of the lowest in r²SCAN. HSE06's and rev-vdW-DF2's formation energies haven't been checked against measurements.", "r²SCAN+rVV10": {"no_value": "It isn't settled in this method."}, "HSE06": {"program": "our DFT code", "charge": 1, "energy_eV": -0.65, "by_charge_with_fermi_level_at_valence_band_top_eV": {"+1": -2.02, "−1": 2.68}}, "rev-vdW-DF2": {"no_value": "It isn't settled in this method."}}, "explaining_quantities": {"about": "These are for the first supercell, and the charges that came out stable, except those whose energy is only an estimate. Each functional relaxes from the last one's structure, and stops once it's predicted to gain under 8 meV more (16 in r²SCAN, after its first step), so distances may be a few hundredths of an Å off its own minimum, or still the last one's. One k-point can split bonds that should be equal, by as much as 6% for a soft centre in a narrow gap, and so a splitting of that size doesn't show a real distortion. A guest's move off its site may be false too. Orbitals are Kohn–Sham ones at the supercell's one k-point, which misses the band edges, and count from that functional's own valence-band top with no correction for the cell's charge, so they aren't transition levels. The nearest atoms needn't all be bonded.", "host_band_edges_on_r²SCAN+rVV10's_structure_with_the_mean_potentials_aligned": {"r²SCAN+rVV10": {"valence_band_top_eV": 0.0, "conduction_band_bottom_eV": 2.4}, "HSE06": {"valence_band_top_eV": -0.29, "conduction_band_bottom_eV": 2.46}}, "host_static_permittivity_in_r²SCAN_principal_values": [7.9, 7.9, 7.9], "r²SCAN+rVV10": {"moments_and_shares": "within VASP's atomic spheres", "nearest_atoms_of_the_replaced_atom_Å": {"Mg": [2.78, 2.79, 2.79], "Cd": [2.83]}, "by_charge": {"+1": {"is_settled": false, "no_atom_moved_in_this_functional": true, "nearest_atoms_Å": {"Mg": [2.57, 2.6, 2.61], "Cd": [3.85]}, "guest_off_its_site_Å": 0.36, "largest_move_of_a_host_atom_Å": 0.65, "the_cell's_moment_μB": 0, "highest_filled_orbital": {"eV": -0.31, "percent_on_the_guest": 0}, "lowest_empty_orbital": {"eV": 2.92, "percent_on_the_guest": 2}}, "0": {"is_settled": false, "nearest_atoms_Å": {"Mg": [2.55, 2.55, 2.55], "Cd": [3.43]}, "guest_off_its_site_Å": 0.79, "largest_move_of_a_host_atom_Å": 0.2, "percent_of_the_trapped_carrier_on_the_guest": 7}, "-1": {"is_settled": false, "nearest_atoms_Å": {"Mg": [2.43, 2.43, 2.92], "Cd": [3.41]}, "guest_off_its_site_Å": 1.15, "largest_move_of_a_host_atom_Å": 1.17, "the_cell's_moment_μB": 0, "highest_filled_orbital": {"eV": 1.23, "percent_on_the_guest": 8}, "lowest_empty_orbital": {"eV": 3.15, "percent_on_the_guest": 1}}}}, "HSE06": {"moments_and_shares": "Hirshfeld's and Voronoi's, in our DFT code", "nearest_atoms_of_the_replaced_atom_Å": {"Mg": [2.78, 2.79, 2.79], "Cd": [2.83]}, "by_charge": {"+1": {"nearest_atoms_Å": {"Mg": [2.58, 2.61, 2.62], "Cd": [3.83]}, "guest_off_its_site_Å": 0.35, "largest_move_of_a_host_atom_Å": 0.65, "the_cell's_moment_μB": 0, "highest_filled_orbital": {"eV": -0.33, "percent_on_the_guest": 0}, "lowest_empty_orbital": {"eV": 3.42, "percent_on_the_guest": 6}}, "-1": {"nearest_atoms_Å": {"Mg": [2.42, 2.42, 3.06], "Cd": [3.45]}, "guest_off_its_site_Å": 1.14, "largest_move_of_a_host_atom_Å": 1.25, "the_cell's_moment_μB": 0, "highest_filled_orbital": {"eV": 1.3, "percent_on_the_guest": 6}, "lowest_empty_orbital": {"eV": 3.59, "percent_on_the_guest": 2}}}}, "DD-RSH-CAM": {"moments_and_shares": "Hirshfeld's and Voronoi's, in our DFT code", "nearest_atoms_of_the_replaced_atom_Å": {"Mg": [2.78, 2.78, 2.78], "Cd": [2.84]}, "by_charge": {"+1": {"nearest_atoms_Å": {"Mg": [2.58, 2.6, 2.61], "Cd": [3.82]}, "guest_off_its_site_Å": 0.35, "largest_move_of_a_host_atom_Å": 0.64, "the_cell's_moment_μB": 0, "highest_filled_orbital": {"eV": -0.34, "percent_on_the_guest": 0}, "lowest_empty_orbital": {"eV": 3.99, "percent_on_the_guest": 9}}, "-1": {"nearest_atoms_Å": {"Mg": [2.37, 2.38, 3.21], "Cd": [3.42]}, "guest_off_its_site_Å": 1.14, "largest_move_of_a_host_atom_Å": 1.25, "the_cell's_moment_μB": 0, "highest_filled_orbital": {"eV": 1.44, "percent_on_the_guest": 5}, "lowest_empty_orbital": {"eV": 4.2, "percent_on_the_guest": 2}}}}}, "structure": {"host": {"relaxed_in": "r²SCAN+rVV10", "relaxed_by": "our DFT code", "cell": {"a": 6.458}, "sites": [["Mg", "3c", 0, 0.5, 0.5], ["Cd", "1a", 0, 0, 0], ["Te", "4e", 0.2529, 0.2529, 0.2529]], "starting_structure": "an ordered model of a disordered alloy, made by putting other elements into a structure from the Materials Project or the Crystallography Open Database and relaxing it with the learned potential PET-OMat"}, "defect_in_r²SCAN+rVV10": {"supercell_vectors_Å": [[6.458, -6.458, 6.458], [6.458, -6.458, -6.458], [6.458, 12.917, 0.0]], "the_16_nearest_atoms_from_the_guest_by_charge_Å": {"+1, not settled": [["Mg", 1.37, -1.71, 1.35], ["Mg", 1.38, 1.36, -1.74], ["Mg", -1.75, 1.37, 1.37], ["Cd", -2.23, -2.21, -2.24], ["Te", -0.17, 2.97, 2.98], ["Te", 2.99, 2.96, -0.17], ["Te", 2.99, -0.19, 2.98], ["Te", -0.2, -3.39, 2.91], ["Te", -0.2, 2.92, -3.41], ["Te", 2.93, -0.22, -3.41], ["Te", 2.93, -3.42, -0.2], ["Te", -3.43, -0.19, 2.93], ["Te", -3.44, 2.93, -0.2], ["Te", -3.52, -3.49, -0.16], ["Te", -0.17, -3.52, -3.53], ["Te", -3.53, -0.13, -3.54]], "0, not settled": [["Mg", 1.13, 1.13, -1.98], ["Mg", 1.13, -1.99, 1.13], ["Mg", -2.01, 1.12, 1.12], ["Cd", -2.01, -1.97, -1.97], ["Te", -0.45, 2.74, 2.75], ["Te", 2.75, 2.76, -0.44], ["Te", 2.75, -0.45, 2.77], ["Te", -0.47, -3.66, 2.66], ["Te", -0.48, 2.65, -3.67], ["Te", 2.66, -0.47, -3.67], ["Te", -3.68, -0.46, 2.67], ["Te", 2.67, -3.68, -0.46], ["Te", -3.71, 2.67, -0.45], ["Mg", 4.37, 1.15, 1.15], ["Mg", 1.15, 4.38, 1.16], ["Mg", 1.13, 1.14, 4.4]], "-1, not settled": [["Mg", 1.28, 0.82, -1.9], ["Mg", -1.93, 0.74, 1.29], ["Mg", 0.78, -2.69, 0.83], ["Cd", -1.18, -3.0, -1.11], ["Te", 2.95, 2.32, -0.28], ["Te", -0.36, 2.28, 2.99], ["Te", 2.61, -1.11, 2.67], ["Te", -0.4, 2.19, -3.6], ["Mg", 1.22, 3.84, 1.3], ["Te", -3.65, 2.17, -0.32], ["Te", 2.74, -1.02, -3.43], ["Te", -3.43, -1.1, 2.77], ["Mg", 4.41, 0.56, 1.33], ["Mg", 1.23, 0.52, 4.47], ["Te", -3.31, -1.26, -3.29], ["Cd", -2.17, 3.83, -2.08]]}}}, "notes": {"on all the methods": ["Charges from +1 to −1 were calculated, in a supercell of 48 atoms whose images lie 11.2 Å apart. There, at one mean-value k-point, away from Γ, VASP relaxed 36 defect structures with PBEsol, and then, with r²SCAN+rVV10, the best at each charge that the defect held. A relaxation stops, often at its first step in the second functional, once it is predicted to gain under 4 meV more in the first or 8 meV in the second (16 after its first step), and that gain is counted. One that runs out of steps may have up to 50 meV left. The size correction (after Kumagai and Oba) uses a static permittivity of 7.9. Of the structures in PBEsol, 20 began from random distortions, at charges of +1, 0 and −1. Where PBEsol left other forms near the best there, the lowest few were relaxed in r²SCAN+rVV10 too. Last, five in PBEsol began from the best structure of a nearby charge. That stage found no clearly lower state that is counted. Since the first supercell's size can decide between close structures, three more of them, at a charge of −1, were relaxed in r²SCAN+rVV10 in a larger one too. No clearly lower state came of that.", "Only the nearest neighbours are listed, so longer bonds may be left out.", "Every value leaves out spin–orbit coupling, which in r²SCAN+rVV10 narrows the host's gap by 0.26 eV (11%).", "The host was relaxed with its symmetry kept. On a coarser k-mesh that both codes took, VASP's gap with the supercell's PAW files differs from our DFT code's in HSE06 by −0.081 eV (−3.0%), and in DD-RSH-CAM by −0.085 eV (−2.5%). The conduction-band bottom is set by our DFT code's gap, so depths below it from VASP's cells would change by as much against VASP's own.", "DD-RSH-CAM's share of exact exchange comes from the electronic permittivity in r²SCAN, and wasn't made self-consistent. Fitted to the screening in the random-phase approximation on r²SCAN's bands, its inverse range is 1.11 Å⁻¹.", "The search can still miss a lower structure. In 91 settled defects of a random sample, twelve further random starting structures at each charge that they held lowered the least energy at some Fermi level by over 0.1 eV in 11, in r²SCAN's first supercell. The median of those falls was 0.4 eV (17% of the gap), and the largest 1.9 eV. Counting unstable charges too, 27 of 424 states fell by over 0.1 eV. This record's values include no such further random structures.", "To scale any error here, 0.1 eV is 3.6% of this crystal's gap in HSE06. The tests and other runs of ours that the methods' notes cite mostly used earlier builds of the programs."], "on r²SCAN+rVV10": ["Aligned by the mean electrostatic potential, HSE06's valence-band top lies 0.29 eV below r²SCAN+rVV10's, and its conduction-band bottom 0.06 eV above r²SCAN+rVV10's, whose gap is 2.40 eV with the supercell's settings. Unless it is said below, a deep level stays put while those edges move, so its depth changes by that edge's shift.", "With r²SCAN+rVV10, VASP also relaxed the states that are stable or nearly so in a larger supercell, of 96 atoms whose images lie 15.8 Å apart, and corrected them likewise. That changed their energies by +0.01 eV at +1, −0.02 eV at 0 with the electron trapped and +0.03 eV at −1. The results include those changes, while the structures and the relaxation that follows a capture are the first cell's. Any other charge takes the change of the nearest one that was repeated without a trapped carrier. Counting from the valence-band top, the first cell alone gave (+1/0) at 2.19 eV; (0/−1) unsettled at 2.41 eV. Not all of that is settled.", "The charges' crossing (+1/−1) lies 2.31 eV above the valence-band top.", "At a charge of +1, it has 3 Mg at 2.57 to 2.61 Å, where Te had 3 Mg at 2.79 Å and 1 Cd at 2.83 Å (of which 1 Cd is now 3.85 Å away), and lies 0.4 Å off the site. At a charge of −1, it has 3 Mg at 2.43 to 2.92 Å, where Te had 3 Mg at 2.79 Å and 1 Cd at 2.83 Å (of which 1 Cd is now 3.41 Å away), and lies 1.2 Å off the site, and one Cd atom has moved 1.2 Å off its site. At a charge of 0 the defect has the localised electron. 45% of its orbital is on one Cd, with 34% in all on three Te and 7% on one Cl nearby. The Cd's 3 bonds to Te, of 2.77 Å, lengthen by 0.16 Å. The Cd moves 0.87 Å relative to those neighbours.", "These energies put the crystal 1 meV per atom above its competing phases of other formulas, which is within the functional's error, so it is taken as level with them, which narrows the chemical potentials' range or fixes them.", "The following capture's numbers are only for information, and aren't settled, since the energy of one of its two charges isn't. At a charge of 0 the defect can capture a hole from the valence-band top, which frees 2.16 eV. The atoms then move, by 9.6 amu^½ Å in mass-weighted distance, and give 0.78 eV to phonons, so the emission peaks at 1.38 eV. Of that relaxation, 0.09 eV is the correction for the cell's size, mostly for the ions' polarisation beyond it. The motion and its forces are only those within the cell. By the forces that set off that motion, the phonons' mean energy is 16 meV, and so the Huang–Rhys factor is 48. That makes the band 0.26 eV wide at half its height in the cold, and 0.48 eV at 300 K. The two states' parabolas cross 0.61 eV up, which is the classical barrier to capture without light. Any error in HSE06's gap passes into these energies.", "At a charge of 0 the electron is loosely trapped. In our tests such ones came out up to 1.1 eV deeper than in HSE06, so that charge's energy and levels aren't settled. That charge may be the lowest in mid-gap, so the energy there isn't settled.", "These numbers aren't settled, and are only for information. The charges that came out stable are +1, 0 and −1. With the Fermi level at the valence-band top, the formation energy came out at 1.70 eV at a charge of 0. A localised carrier's energy is from an orbital of the distorted cell without it, and moves with its band edge from r²SCAN to HSE06. Counted from the valence-band top, the runs put the level (+1/0) at 2.16 eV and the level (0/−1) at 2.45 eV. In mid-gap the formation energy came out at 0.92 eV.", "Cl₂ is taken as no richer than at 1000 K and 1 bar, and all else is at 0 K. With the Fermi level less than 0.46 eV above the valence-band top its energy is below zero, so it would form until it had pushed the Fermi level back.", "HSE06 often makes so wide a gap too narrow, by a few tenths of an eV or, in the widest, by over 2 eV, so levels may lie further from one edge or both than is given, and one just inside the true gap may be missed. The edges' error also passes into the formation energies of charged states, and of those with a shallow or localised carrier.", "The chemical potentials rest on energies at 0 K in r²SCAN+rVV10, by our DFT code, of the elements, the host and any competing phases, each relaxed within its symmetry and searched for lower magnetic states in small cells. Those phases were picked from lists of known and predicted crystals by earlier calculations and learned potentials' estimates, so one may have been missed. Unmeasured cells that seem to be only the host with a little of the guest weren't counted."], "on HSE06": ["Our DFT code then relaxed the perfect cell and four of the defect's structures in HSE06, on the same lattice but without dispersion forces. The perfect cell's atoms hardly moved. The valence-band top and the gap of 2.75 eV are HSE06's by our DFT code for the crystal's own cell, whose atoms were relaxed likewise, but on a k-mesh and with its symmetry kept. That hardly changed the gap.", "At each structure's end our DFT code searched for a lower electronic state, with the net spin free. The atoms were held in that search, so it can miss a state that is lower only once they have moved. For the states that count it found none more than 0.03 eV lower.", "With r²SCAN+rVV10, VASP also relaxed the states that are stable or nearly so in a larger supercell, of 96 atoms whose images lie 15.8 Å apart, and corrected them likewise. That changed their energies by +0.01 eV at +1, −0.02 eV at 0 and +0.03 eV at −1. HSE06 wasn't run in that cell, and its energies at those charges are given the same changes. Any other charge takes the change of the nearest one that was repeated without a trapped carrier. Where its own electron is spread and not trapped, that state takes the change of the one without it.", "As the Fermi level rises through the gap, the defect's charge goes from +1 to −1. (+1/−1) lies 2.35 eV above the valence-band top and 0.40 eV below the conduction-band bottom. It takes more than one electron at once (negative U), and there the charge 0 lies 0.23 eV higher.", "Counting from the valence-band top, the study from r²SCAN+rVV10's energies, in the same gap, has (+1/0) at 2.16 eV; (0/−1) unsettled at 2.45 eV. That study's energy at a charge of 0 isn't plain r²SCAN's, whose self-interaction tends to spread a carrier. The trapped electron's energy is taken from its orbital, as calculated in the same structure without that carrier. Not all of that study's levels are settled.", "At a charge of +1, it has 3 Mg at 2.58 to 2.62 Å, where Te had 3 Mg at 2.79 Å and 1 Cd at 2.83 Å (of which 1 Cd is now 3.83 Å away), and lies 0.4 Å off the site. At a charge of −1, it has 2 Mg at 2.42 Å, where Te had 3 Mg at 2.79 Å and 1 Cd at 2.83 Å (of which 1 Mg is now 3.06 Å away and 1 Cd is now 3.45 Å away), and lies 1.1 Å off the site, and one Cd atom has moved 1.2 Å off its site.", "The defect's own relaxation in HSE06 gained 0.01 eV at +1, 0.00 eV at 0 and 0.03 eV at −1. With self-interaction taken out, the study in r²SCAN traps an electron 0.59 eV from the conduction-band bottom, at a charge of 0. Methods can differ by half an eV or more on such a carrier, even on one structure.", "The following capture's numbers are only for information, and aren't settled, since one of its two states isn't counted as stable. At a charge of −1 the defect can capture a hole from the valence-band top, which frees 2.12 eV. The atoms then move, by 16.6 amu^½ Å in mass-weighted distance, and give 0.70 eV to phonons, so the emission peaks at 1.42 eV. Of that relaxation, 0.08 eV is the correction for the cell's size, mostly for the ions' polarisation beyond it. The motion and its forces are only those within the cell. By the forces that set off that motion, the phonons' mean energy is 20 meV, and so the Huang–Rhys factor is 34. That makes the band 0.28 eV wide at half its height in the cold, and 0.46 eV at 300 K. The two states' parabolas cross 0.72 eV up, which is the classical barrier to capture without light. Any error in HSE06's gap passes into these energies. This capture is at the level (0/−1), 2.12 eV above the valence-band top and 0.64 eV below the conduction-band bottom. That isn't among the levels above, since the state at a charge of 0 misses being stable by 0.23 eV where it comes nearest. In that state, with one unpaired electron and 45% of the atoms' spin on one Cd, it has 3 Mg at 2.56 Å, where Te had 3 Mg at 2.79 Å and 1 Cd at 2.83 Å (of which 1 Cd is now 3.40 Å away), and lies 0.7 Å off the site.", "HSE06 often makes so wide a gap too narrow, by a few tenths of an eV or, in the widest, by over 2 eV, so levels may lie further from one edge or both than is given, and one just inside the true gap may be missed."], "on DD-RSH-CAM": ["Our DFT code then relaxed the perfect cell and four of the defect's structures in DD-RSH-CAM, on the same lattice but without dispersion forces. The perfect cell's atoms moved by up to 0.01 Å, which gained 0.00 eV, and the defect's structures were given the same moves beforehand. The valence-band top and the gap of 3.36 eV are DD-RSH-CAM's by our DFT code for the crystal's own cell, whose atoms were relaxed likewise, but on a k-mesh and with its symmetry kept. That narrowed the gap by 0.01 eV. DD-RSH-CAM's share of exact exchange falls from 100% at short range to 18% at long range, which is the inverse of the crystal's electronic permittivity, and is half way between at 0.4 Å.", "At each structure's end our DFT code searched for a lower electronic state, with the net spin free. The atoms were held in that search, so it can miss a state that is lower only once they have moved. For the states that count it found none more than 0.03 eV lower.", "With r²SCAN+rVV10, VASP also relaxed the states that are stable or nearly so in a larger supercell, of 96 atoms whose images lie 15.8 Å apart, and corrected them likewise. That changed their energies by +0.01 eV at +1, −0.02 eV at 0 and +0.03 eV at −1. DD-RSH-CAM wasn't run in that cell, and its energies at those charges are given the same changes. Any other charge takes the change of the nearest one that was repeated without a trapped carrier. Where its own electron is spread and not trapped, that state takes the change of the one without it.", "As the Fermi level rises through the gap, the defect's charge goes from +1 to −1. (+1/−1) lies 2.70 eV above the valence-band top and 0.66 eV below the conduction-band bottom. It takes more than one electron at once (negative U), and there the charge 0 lies 0.22 eV higher.", "Counting from the valence-band top, the study from r²SCAN+rVV10's energies, in HSE06's gap of 2.8 eV, has (+1/0) at 2.16 eV; (0/−1) unsettled at 2.45 eV. That puts (+1/0) 0.59 eV below HSE06's conduction-band bottom. That study's energy at a charge of 0 isn't plain r²SCAN's, whose self-interaction tends to spread a carrier. The trapped electron's energy is taken from its orbital, as calculated in the same structure without that carrier. Not all of that study's levels are settled.", "At a charge of +1, it has 3 Mg at 2.58 to 2.61 Å, where Te had 3 Mg at 2.78 Å and 1 Cd at 2.84 Å (of which 1 Cd is now 3.82 Å away), and lies 0.3 Å off the site. At a charge of −1, it has 2 Mg at 2.38 Å, where Te had 3 Mg at 2.78 Å and 1 Cd at 2.84 Å (of which 1 Mg is now 3.21 Å away and 1 Cd is now 3.42 Å away), and lies 1.1 Å off the site, and one Cd atom has moved 1.3 Å off its site.", "The defect's own relaxation in DD-RSH-CAM gained 0.01 eV at +1, 0.00 eV at 0 and 0.05 eV at −1. With self-interaction taken out, the study in r²SCAN traps an electron 0.59 eV from the conduction-band bottom, at a charge of 0. Methods can differ by half an eV or more on such a carrier, even on one structure.", "The following capture's numbers are only for information, and aren't settled, since one of its two states isn't counted as stable. At a charge of −1 the defect can capture a hole from the valence-band top, which frees 2.48 eV. The atoms then move, by 16.8 amu^½ Å in mass-weighted distance, and give 0.70 eV to phonons, so the emission peaks at 1.77 eV. Of that relaxation, 0.09 eV is the correction for the cell's size, mostly for the ions' polarisation beyond it. The motion and its forces are only those within the cell. By the forces that set off that motion, the phonons' mean energy is 21 meV, and so the Huang–Rhys factor is 34. That makes the band 0.28 eV wide at half its height in the cold, and 0.46 eV at 300 K. The two states' parabolas cross 1.1 eV up, which is the classical barrier to capture without light. Any error in DD-RSH-CAM's gap passes into these energies. This capture is at the level (0/−1), 2.48 eV above the valence-band top and 0.88 eV below the conduction-band bottom. That isn't among the levels above, since the state at a charge of 0 misses being stable by 0.22 eV where it comes nearest. In that state, with one unpaired electron and 46% of the atoms' spin on one Cd, it has 3 Mg at 2.55 Å, where Te had 3 Mg at 2.78 Å and 1 Cd at 2.84 Å (of which 1 Cd is now 3.44 Å away), and lies 0.8 Å off the site."]}, "run_times": ["HSE06 single point, with a search for lower states, in our DFT code, 2 runs (48 atoms): 387 to 1,089 s each on 8 vCPUs (Intel Xeon).", "HSE06 relaxation, with a search for lower states, in our DFT code, 5 runs (48 atoms): 166 to 1,283 s each on 8 vCPUs (AMD EPYC, Intel Xeon).", "HSE06 band edges of the host in our DFT code, 2 runs (8 atoms): 9 to 14 s each on 16 vCPUs (AMD EPYC).", "HSE06 relaxation of the host's own cell in our DFT code (8 atoms): 12 s on 8 vCPUs (Intel Xeon).", "DD-RSH-CAM single point, with a search for lower states, in our DFT code, 2 runs (48 atoms): 474 to 983 s each on 8 vCPUs (AMD EPYC, Intel Xeon).", "DD-RSH-CAM relaxation, with a search for lower states, in our DFT code, 5 runs (48 atoms): 357 to 1,112 s each on 8 vCPUs (AMD EPYC, Intel Xeon).", "DD-RSH-CAM band edges of the host in our DFT code, 2 runs (8 atoms): 14 to 17 s each on 16 vCPUs (AMD EPYC).", "DD-RSH-CAM relaxation of the host's own cell in our DFT code (8 atoms): 51 s on 8 vCPUs (Intel Xeon).", "HSE06 single point of a reference in our DFT code, 2 runs (2 to 3 atoms): 5 to 32 s each on 8 vCPUs (AMD EPYC).", "r²SCAN+rVV10 single point, with a search for lower states, in our DFT code, 4 runs (48 atoms): 51 to 113 s each on 8 vCPUs (AMD EPYC, Intel Xeon).", "r²SCAN+rVV10 single point of a reference in our DFT code, 2 runs (2 to 3 atoms): 3 to 12 s each on 8 vCPUs (AMD EPYC)."]}